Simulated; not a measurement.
{"formula": "Mg3TaIr4", "space_group": "P4/mmm", "property": "electric field gradients and quadrupole couplings", "method": {"name": "r²SCAN", "program": "dft", "known_error": "These runs use's own PAW data, which differ from the ground state's."}, "notes": ["The gradients are for atoms at rest. Vzz is the tensor's principal value of largest size. A coupling is the size of eQVzz/h, for the isotope's tabulated quadrupole moment Q (Stone, IAEA, INDC(NDS)-0833, 2021). A site's number counts its element's sites in the structure's order.", "Spin–orbit coupling is left out, which can move the gradients at and beside Ta and Ir. In our tests it moved some heavy elements' by next to nothing, and Bi's in Bi₂Se₃ by over half."], "caution": "Some of these results are doubtful; see the notes after them.", "values": {"sites": {"Mg1": {"Vzz_1e21_V_per_m2": 0.04, "asymmetry": 0.0, "isotope": "25Mg", "quadrupole_coupling_size_MHz": 0.208, "highest_NQR_line_MHz": 0.062}, "Mg2": {"Vzz_1e21_V_per_m2": -0.01}, "Mg3": {"Vzz_1e21_V_per_m2": -0.13, "asymmetry": 0.0, "isotope": "25Mg", "quadrupole_coupling_size_MHz": 0.608, "highest_NQR_line_MHz": 0.182}, "Ta": {"Vzz_1e21_V_per_m2": -3.92, "asymmetry": 0.0, "isotope": "181Ta", "quadrupole_coupling_size_MHz": 300, "highest_NQR_line_MHz": 64.3}, "Ir": {"Vzz_1e21_V_per_m2": -3.03, "asymmetry": 0.45, "Vzz_axis": "at right angles to c", "isotope": "191Ir", "quadrupole_coupling_size_MHz": 59.7, "highest_NQR_line_MHz": 30.8}}}, "structure": {"cell": {"a": 4.393, "c": 6.215}, "sites": [["Mg", "1a", 0, 0, 0], ["Mg", "1b", 0, 0, 0.5], ["Mg", "1c", 0.5, 0.5, 0], ["Ta", "1d", 0.5, 0.5, 0.5], ["Ir", "4i", 0, 0.5, 0.2532]], "relaxed_in": "r²SCAN", "starting_structure": "a calculated one from the Alexandria database"}, "ground_state": {"method": "r²SCAN", "program": "dft", "energy_above_hull_meV_per_atom": 0, "magnetic_order": "none"}, "notes_on_the_results": {"notes": ["At Ir, a coarser mesh of k-points changes the gradient by 10%.", "By Löwdin's projections in the DFT code, Ir's d orbitals hold 8.34 electrons, and dxy + dx²−y² − (dxz + dyz)/2 − dz² is −0.14, with z along the axis of Vzz. These counts move charge from anions to cations, so they compare only between sites with like neighbours, and to about 0.03 electron. A positive imbalance makes Vzz more positive, but uneven p orbitals, which aren't counted, often outweigh it.", "The gradient at Ir is less sure than the known error says.", "At Mg1, Mg2, Mg3 and Ta, a coarser mesh of k-points may change the gradient by up to a quarter, or by 0.04 × 10²¹ V/m² where it is small.", "At Mg2 the asymmetry comes out as 0.00, and 25Mg's coupling and highest NQR line as 0.053 and 0.016 MHz. Only Vzz is given as a value, and it shows only that the gradient is near zero, since in a metal so small a one may be mostly the k-mesh's noise."]}, "run_times": {"this_property": ["r²SCAN single point with electric field gradients (8 atoms, 3,380 k-points): 82 s on 4 vCPUs (Intel Xeon).", "r²SCAN single point with electric field gradients on a coarser k-mesh as a check (8 atoms, 1,536 k-points): 30 s on 4 vCPUs (Intel Xeon).", "r²SCAN single point (8 atoms, 720 k-points): 20 s on 4 vCPUs (AMD EPYC).", "Together these used 8.8 vCPU-minutes."]}}